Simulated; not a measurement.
{"formula": "ErMoO4Cl", "space_group": "C2/m", "property": "point defect", "of": {"defect": "Nb on Mo's site"}, "method": {"name": "HSE06 supercell at one k-point, with the atoms held where r²SCAN left them after a search in PBEsol, and corrected for its size", "program": "VASP 6.6.1, with our DFT code for the band gap and the permittivities, and pydefect 0.10.1 for the correction"}, "notes": ["Charges from +1 to −1 were calculated, in a supercell of 56 atoms whose images lie 9.9 Å apart. There, at one mean-value k-point, away from Γ, VASP relaxed ten defect structures with PBEsol, and then, with r²SCAN, the best at each charge that the defect held. A relaxation stops, often at its first step in the second functional, once it is predicted to gain under 4 meV more in the first or 8 meV in the second, and that gain is counted. One that runs out of steps may have up to 50 meV left. The size correction (after Kumagai and Oba) uses a static permittivity of 8.2 to 10.2 by axis.", "Where Nb has a partly filled d or f shell, its levels are less sure, since its structures and spins come from semilocal functionals, and a hybrid too can misplace such a shell.", "Only the nearest neighbours are listed, so longer bonds may be left out.", "In such a compound of Mo, HSE06's gap may be too wide as well as too narrow, and the levels' depths err with it.", "The remaining notes are on the crystal's structure and ground state.", "Er is calculated as trivalent, with its 4f electrons held in the core, so their moment and levels are left out. Its PAW file is pslibrary's, regenerated with an added f projector that was set by agreement with VASP.", "The gap in r²SCAN is usually too narrow, but the 4f levels that are left out, above all Pr's and Tb's, can really lie inside a wide gap, and make the real one narrower still."], "caution": "Some of these results are doubtful; see the notes after them.", "structure": {"cell": {"a": 10.157, "b": 7.162, "c": 6.785, "beta": 107.41}, "sites": [["Er", "4i", 0.2229, 0, 0.1105], ["Mo", "4i", 0.3626, 0, 0.7314], ["O", "4i", 0.2954, 0, 0.4636], ["O", "4i", 0.4569, 0, 0.1989], ["O", "8j", 0.2006, 0.309, 0.1534], ["Cl", "4i", 0.0093, 0, 0.7645]], "relaxed_in": "r²SCAN", "starting_structure": "a calculated one from the Materials Project"}, "values": {"host_band_gap_eV": 3.76, "stable_charges": null, "transition_levels": [{"charges": "0/-1", "above_valence_band_eV": null, "below_conduction_band_eV": null}]}, "ground_state": {"method": "r²SCAN", "program": "our DFT code", "energy_above_hull_meV_per_atom": 0, "magnetic_order_without_4f_moments": "none"}, "notes_on_the_results": {"notes": ["VASP then ran HSE06 on two of the defect's structures and on the perfect cell, with the atoms held. Those are the states that were stable in r²SCAN or might become so, with any other spin that lay lowest in PBEsol but that neither of the two could hold, and the hybrid hasn't tested any other charge. The valence-band top is the perfect cell's highest level, moved by r²SCAN's step from its k-point to the true top, and the gap of 3.8 eV is HSE06's by our DFT code. The 4f electrons of Er are held in the core, so any band edge, level or trapping that they would bring is left out.", "The study in r²SCAN has these doubts. A hole traps itself beside it by 0.97 eV, and in the perfect crystal by 0.87 eV, so the defect hardly binds it, and the energy and levels at a charge of 0 aren't counted. The hybrid ran only on its structures, so a level beside a charge of 0 isn't settled here either.", "As the Fermi level rises through the gap, the defect's charge seems to go from 0 to −1. (0/−1) isn't settled: at a charge of 0, the study in r²SCAN, with self-interaction taken out, traps its hole, and the hybrid binds it less than that study does, and by under 0.6 eV if at all, on a structure from that study. It isn't known whether the defect can turn positive.", "Counting from the valence-band top, the study from r²SCAN's energies, in the same gap, has (0/−1) at 0.97 eV. That study's energy at a charge of 0 isn't plain r²SCAN's, whose self-interaction tends to spread a carrier. The trapped hole's energy is taken from its orbital, as calculated in the same structure without that carrier. Not all of that study's levels are settled.", "At a charge of −1, it has 4 O at 1.84 to 1.89 Å, where Mo had 4 O at 1.74 to 1.79 Å.", "With self-interaction taken out, the study in r²SCAN traps a hole 0.97 eV from the valence-band top, at a charge of 0. Methods can differ by half an eV or more on such a carrier, even on one structure.", "These further numbers aren't settled. A state at a charge of 0 isn't counted, since a carrier is bound less than in r²SCAN with its self-interaction taken out. If it is counted, then by HSE06's own states, at 0 and −1, (0/−1) lies 0.39 eV above the valence-band top.", "No starting structure put a second hole into the first one's distortion, so a state with two may lie lower than any here, which would deepen its level or add one."], "on_the_method": {"known_error": "Only two deep acceptors' levels were checked, which were 0.06 and 0.13 eV deeper than measured."}}, "run_times": {"this_property": ["Our DFT code, r²SCAN single point (14 atoms, 48 k-points): 9 s on 4 vCPUs (AMD EPYC).", "Our DFT code, HSE06 single point with band energies (14 atoms, 48 k-points, bands at 5 k-points): 2.3 min on 16 vCPUs (AMD EPYC).", "Our DFT code, r²SCAN single point with band energies (14 atoms, 84 k-points, bands at 4 k-points): 12 s on 4 vCPUs (AMD EPYC).", "Our DFT code, r²SCAN DFPT Γ-point phonons, permittivity and Born charges with their ground state (14 atoms, 48 k-points): 4.8 min on 16 vCPUs (AMD EPYC).", "pydefect, finite-size charge corrections, 17 runs: 2 to 6 s each on 4 vCPUs, summing to 52 s.", "Its runs, timed or not, include those on the perfect crystal, and the semilocal search for the defect's structures."]}}